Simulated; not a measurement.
{"formula": "K4OI2", "space_group": "I4/mmm", "property": "Bader charges", "method": {"name": "r²SCAN+rVV10, with Bader's analysis of the density", "program": "our DFT code", "known_error": "In our tests on over 100 crystals, our DFT code's and VASP's mean charges of an element differed by 0.01 e in the median, and by about 0.3 e at most, in perchlorates, where our DFT code's match a calculation with all the electrons."}, "notes": ["A Bader charge is not an oxidation state: in a salt it's usually smaller, and in an alloy it also counts how the atoms share the space.", "Our own script averages the atoms' charges, and gives any maximum of the density on a bond between two like atoms of a non-metal or metalloid to those atoms.", "The values leave out spin–orbit coupling.", "The remaining notes are on the crystal's structure and ground state.", "The gap in r²SCAN+rVV10 is typically 20 to 30% too narrow, by our tests."], "structure": {"cell": {"a": 5.215, "c": 17.321}, "sites": [["K", "4c", 0, 0.5, 0], ["K", "4e", 0, 0, 0.1478], ["O", "2a", 0, 0, 0], ["I", "4e", 0, 0, 0.3527]], "relaxed_in": "r²SCAN+rVV10", "starting_structure": "a calculated one from the Materials Project"}, "values": {"mean_charges_e": {"K": 0.79, "O": -1.52, "I": -0.83}, "mean_basin_volumes_Å3": {"K": 22.2, "O": 20.8, "I": 61.7}}, "ground_state": {"method": "r²SCAN+rVV10", "program": "our DFT code", "energy_above_hull_meV_per_atom": 0, "magnetic_order": "none"}, "run_times": {"this_property": ["Our DFT code, r²SCAN+rVV10 single point with Bader charges (7 atoms, 147 k-points): 14 s on 4 vCPUs (AMD EPYC)."]}}